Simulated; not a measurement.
{"formula": "InSbS3", "space_group": "Pnma", "property": "barrier to an ion's migration", "of": {"ion": "In", "charge": 3, "mechanism": "interstitial", "path": "the easiest"}, "method": {"name": "r²SCAN+rVV10 in a supercell, on paths from nudged elastic bands in the learned potential PET-OMat", "program": "The DFT code, with UPET 0.3.1 and ASE 3.30 for the paths", "known_error": "For insulators' own interstitials we have compared only four barriers with measurements, and plain r²SCAN was 0.2 to 0.4 eV too low for F in three fluorites, and 0.06 for Ag in AgBr."}, "notes": ["The barrier is the least energy, above the lowest form of one isolated interstitial, at which the hops that were found join into an endless path. The energy to make the interstitial, its binding to other defects, and zero-point motion are left out.", "Within one search, any second potential only recalculates the energies, with no atom moved, and its figures aren't given here.", "The search follows a limited number of forms and hops, and can miss a lower path.", "Fixed settings of the search for hops, unless a run says otherwise: BFGS relaxes the defect's forms to 0.015 eV/Å or for 150 steps, whichever comes first. A band starts with 5 to 9 images between its ends, and has springs of 1 eV/Å² and the improved tangent. FIRE moves it to 0.3 eV/Å or for 25 steps, and then, with its top image climbing and looser limits for the others, to 0.04 eV/Å or for 80 steps. A band that passes a resting place is split there. A top image that hasn't settled is then moved on its own, by BFGS. A hop is given up if its ends relax to other places, if over 0.12 eV/Å is left on its top image, or if an atom jumps over 2.2 Å between images. In a larger cell BFGS relaxes each form and saddle to 0.01 eV/Å or for 110 steps, with a saddle kept from moving along its band. Any band still running 120 minutes into the search is stopped, and so is any relaxation at 180 minutes.", "Fixed settings of DFT's correction of a hop: it takes up to 10 quasi-Newton steps, which start from the potential's force constants and move no atom over 0.2 Å. They end once the next is predicted to change the energy by under 0.02 eV, or 0.06 after the last that is allowed, and that change is added. A saddle whose first forces reach 0.15 eV/Å (rms) is also tested by a step off it, if any step is left.", "The values leave out spin–orbit coupling.", "The remaining notes are on the crystal's structure and ground state.", "The gap in r²SCAN+rVV10 is typically 20 to 30% too narrow, by our tests."], "caution": "Some of these results are doubtful; see the notes after them.", "values": {"barrier_eV": 0.4, "path_crosses_the_crystal": "along b", "hops_calculated_in_DFT": [{"between": "form C and form B", "length_Å": 2.2, "saddle_above_the_lowest_form_eV": 0.4}, {"between": "form B and form A", "length_Å": 2.41, "direction": "in the ac plane", "saddle_above_the_lowest_form_eV": 1.26}], "energy_above_the_lowest_form_eV": {"form C": 0.0, "form B": 0.15, "form A": 0.95}, "neighbours_of_the_moving_ion": {"at_the_limiting_saddle": "3 S at 2.37 to 2.43 Å and 1 Sb at 3.26 Å", "nearest_other_atom_there": "In at 3.32 Å", "nearest_S_there_had_they_not_moved": "2.07 to 2.38 Å"}, "by_the_learned_potential_alone": {"barrier_without_size_correction_eV": 0.43, "energies_along_the_limiting_hop_without_size_correction_eV": [0.33, 0.41, 0.43, 0.38, 0.18, 0.06, 0.01], "limiting_hop_bows_by_Å": 0.5}}, "structure": {"cell": {"a": 9.325, "b": 3.824, "c": 13.277}, "sites": [["In", "4c", 0.1526, 0.25, 0.0438], ["Sb", "4c", 0.0268, 0.25, 0.6505], ["S", "4c", 0.001, 0.25, 0.8833], ["S", "4c", 0.1587, 0.25, 0.484], ["S", "4c", 0.3094, 0.25, 0.2082]], "relaxed_in": "r²SCAN+rVV10", "starting_structure": "a calculated one from the Materials Project"}, "ground_state": {"method": "r²SCAN+rVV10", "program": "dft", "energy_above_hull_meV_per_atom": 0, "magnetic_order": "none"}, "notes_on_the_results": {"notes": ["The supercell has 80 atoms and repeats every 12.1 Å, with the crystal's lattice held. The interstitial is made by adding In³⁺, against a uniform background charge, so no polaron goes with it. A real interstitial may take a lower charge than that. PET-MAD was tried first, but didn't reach the saddle of a hop that might decide the barrier.", "The potential's own values and the hops' lengths come from structures that the learned potential PET-OMat relaxed and DFT didn't. The potential was trained on PBE, and has no notion of charge.", "As the potential relaxes it in this supercell, without DFT, the interstitial can rest in several forms. Form A is at (0.01, 0.75, 0.40), with 3 S at 2.54 Å and 1 Sb at 2.80 Å (1 atom of Sb has moved 2.1 Å). Form B, which is 0.01 eV higher, is at (0.24, 0.75, 0.31), with 5 S at 2.65 to 3.05 Å and 1 Sb at 2.97 Å. Form C, which is 0.33 eV higher, is at (0.34, 0.25, 0.35), with 4 S at 2.38 to 2.48 Å and 3 In at 3.37 to 3.44 Å. Form D, which is 0.56 eV higher, is at (0.13, 0.25, 0.26), with 3 S at 2.53 to 2.88 Å and 2 Sb at 3.00 Å. As DFT relaxed form A, an atom moved 0.8 Å, so its energy may be another form's.", "The barrier isn't corrected for the strain between the defect and its periodic copies, which is often worth 0.1 eV. The potential's correction, from a cell of 320 atoms (20.2 Å), wasn't applied, since the potential is too far from r²SCAN+rVV10 here.", "On the potential's interstitial and saddle, r²SCAN+rVV10 found forces of 0.32 eV/Å (rms). Relaxing them in r²SCAN+rVV10 moved atoms by up to 0.53 Å. That took 2 steps for the interstitial and 10 steps for the saddle.", "No barrier is given for all three directions, since the search in the learned potential failed to reach the saddle of a hop that may decide the barrier, and a second search, in PET-OMat, gave no sound path either.", "The remaining notes are on the crystal's structure and ground state.", "Learned potentials relaxed some other structures of this formula and put them higher, and DFT didn't calculate them, so one may still be lower."]}, "run_times": {"this_property": ["The learned potential PET-MAD, relaxations and nudged elastic bands for an interstitial's hops (81 atoms, at least 18 paths, minima and saddles relaxed again with 321 atoms): 63 min on 16 vCPUs (AMD EPYC).", "The learned potential PET-OMat, relaxations and nudged elastic bands for an interstitial's hops (81 atoms, at least 12 paths, minima and saddles relaxed again with 321 atoms): 35 min on 16 vCPUs (Intel Xeon).", "The learned potential PET-OMat, finite-difference Hessian to precondition DFT's steps, 5 runs (81 atoms): 36 to 39 s each on 4 vCPUs (Intel Xeon), summing to 3.1 min.", "r²SCAN+rVV10 single point, 37 runs (81 atoms, 1 k-point, charged cell): 11 to 22 s each on 16 vCPUs, summing to 9.1 min.", "Together these used 29 vCPU-hours."]}}